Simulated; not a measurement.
{"formula": "FeSeO4", "space_group": "Pnma", "property": "refractive index and optical absorption", "method": {"name": "r²SCAN+U by independent particles, moved to HSE06's gap, without excitons, local fields, phonons or spin–orbit coupling", "program": "dft", "known_error": "We have no test on magnets, and in our tests on 54 other crystals with direct gaps over 1.2 eV, it missed the refractive index measured below the gap by 3% on average."}, "notes": ["In a magnet one shift for all transitions is crude, and those within an ion's own shell, which colour many such crystals, are missing.", "The onsets share the error of HSE06's gap. In our tests on 44 magnetic insulators of 3d metals, HSE06 missed the measured gap, mostly an edge of absorption, by 0.7 eV on average, and was usually too wide.", "The remaining notes are on the crystal's structure and ground state.", "In our tests on oxides, the gap in r²SCAN with a U missed measured ones by 0.5 eV on average, and was about as often too wide as too narrow.", "r²SCAN+U can choose the wrong magnetic order, or give one to a crystal that really has none."], "structure": {"cell": {"a": 9.181, "b": 6.833, "c": 4.959}, "sites": [["Fe", "4a", 0, 0, 0], ["Se", "4c", 0.1796, 0.25, 0.4762], ["O", "4c", 0.1194, 0.25, 0.7909], ["O", "4c", 0.361, 0.25, 0.4524], ["O", "8d", 0.125, 0.0484, 0.3295]], "relaxed_in": "r²SCAN+U (U = 2.5 eV on Fe)", "starting_structure": "a guess, made by putting other elements into another crystal's structure, and relaxing or resizing it with learned potentials"}, "values": {"refractive_index_at_long_wavelengths": 1.85, "electronic_permittivity": 3.41, "refractive_index_at_589_nm": 1.88, "refractive_index_at_589_nm_by_polarisation": {"along a": 1.88, "along b": 1.9, "along c": 1.88}, "birefringence_at_long_wavelengths": 0.022, "birefringence_at_589_nm": 0.022, "abbe_number": null, "onset_of_direct_absorption_at_1_per_μm_eV": 3.66, "onset_above_band_gap_eV": 0.92, "onset_of_direct_absorption_at_10_per_μm_eV": 5.17, "direct_absorption_at_589_nm_per_μm": 0, "efficiency_of_an_ideal_solar_cell_0.5_μm_thick_by_direct_absorption_percent": 1.1}, "ground_state": {"method": "r²SCAN+U", "program": "dft", "energy_above_hull_meV_per_atom": 76, "magnetic_order": "antiferromagnetic"}, "notes_on_the_results": {"notes": ["Every transition is moved up by 0.66 eV, which makes the least direct gap 2.74 eV, as in HSE06. That is also its band gap.", "The transition across r²SCAN+U's least direct gap, at Γ, is forbidden or nearly so: its Kane energy 2|p|²/m is under 0.01 eV. The first transition at that point whose mean Kane energy is 1 eV or more lies 2.86 eV higher.", "Direct absorption that is under 1 per μm, but can still matter in a thick piece, begins at the least direct gap of 2.74 eV.", "Some polarisation reaches 1 per μm at 3.51 eV, and at 3.77 eV all of them do, a spread of 0.26 eV. By axis, it is first reached at 3.51 eV along a, 3.75 eV along b and 3.77 eV along c.", "Up to 10 eV, the mean ε₂, smoothed by 0.1 eV, has peaks of 2.9 at 6.9 eV and 3.8 at 9.6 eV.", "The mean index rises by 0.0300 from 656 to 486 nm, for an Abbe number of 29.5, which doesn't count, since the crystal absorbs at or near those wavelengths.", "Sunlight (AM1.5G) offers 3.6 mA/cm² above the band gap of 2.74 eV, of which a film 500 nm thick on a mirror, with no reflection at its front, absorbs 0.5. With only the radiative loss of a perfect absorber with that gap, a film's efficiency would be 1.1%."]}, "run_times": {"this_property": ["HSE06 single point with band energies (24 atoms, 45 k-points, bands at 7 k-points, spin-polarised): 3.3 min on 16 vCPUs (Intel Xeon).", "r²SCAN+U single point with independent-particle optics (24 atoms, 120 k-points, 60-point k-mesh for the optics, 201 bands, k·p interpolation between the k-points, spin-polarised): 2.1 min on 16 vCPUs (Intel Xeon).", "r²SCAN+U single point with independent-particle optics (24 atoms, 120 k-points, 1 k-point for the optics, 54 empty bands, spin-polarised): 2.3 min on 16 vCPUs (Intel Xeon).", "Together these used 2.1 vCPU-hours."]}}